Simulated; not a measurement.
{"formula": "HgIn4Te3", "space_group": "Pmn2_1", "property": "surface energy and work function", "of": {"face": "(0 1 0)", "termination": "2 In, with Hg at 0.15 Å beneath it as cut"}, "method": {"name": "r²SCAN+rVV10 on a slab", "program": "dft", "known_error": "In our r²SCAN tests, work functions were 0.2 eV too low on average and up to 0.7 (37 faces of 16 crystals), and five elements' mean surface energies within 21% of measurement; compounds' are untested."}, "notes": ["The surface stress is rough: in our test on one face of a metal, it went from 0.8 to 1.9 N/m with the mesh and the thickness.", "The cut breaks 2.7 Hg–In (2.71 Å) and 2.7 In–Te (3.00 Å) bonds per nm², for the two new faces together.", "The slab is bare and stoichiometric. A learned potential (PET-OMat) chose its cut and starting positions, from which r²SCAN+rVV10 relaxed it. A reconstruction may have been missed, and no other thickness was tried.", "The values leave out spin–orbit coupling."], "caution": "Some of these results are doubtful; see the notes after them.", "structure": {"cell": {"a": 9.494, "b": 8.153, "c": 7.705}, "sites": [["Hg", "2a", 0, 0.1673, 0], ["In", "2a", 0, 0.1502, 0.3524], ["In", "2a", 0, 0.8525, 0.8879], ["In", "4b", 0.2309, 0.3263, 0.8864], ["Te", "2a", 0, 0.8119, 0.5053], ["Te", "4b", 0.246, 0.3334, 0.5028]], "relaxed_in": "r²SCAN+rVV10", "starting_structure": "a calculated one from the Alexandria database", "slab": {"atoms": 32, "thickness_A": 16.3, "surface_cell": {"a": 7.7, "b": 9.49, "gamma": 90.0}}}, "values": {"surface_energy_J_per_m2": 0.34, "work_function_eV": null, "tensile_surface_stress_averaged_over_directions_N_per_m": 0.2, "outer_atoms_move_out_from_slab_middle_A": {"In": {"least": -0.16, "greatest": 0.51}}}, "ground_state": {"method": "r²SCAN+rVV10", "program": "dft", "energy_above_hull_meV_per_atom": 115, "magnetic_order": "none"}, "notes_on_the_results": {"notes": ["The crystal has next to no gap, but the slab has one of 0.29 eV, and its Fermi level is taken at the middle of that. So its levels are unreliable, and aren't given as values.", "The atoms of so soft a crystal can stay where the learned potential left them, with forces under the limit, so the outer atoms' moves are unsure.", "Another cut of this face gives 0.31 J/m².", "The remaining notes are on the crystal's structure and ground state.", "The ground state's bands, in r²SCAN+rVV10, touch or overlap only slightly, and that functional can close a real gap."]}, "run_times": {"this_property": ["The learned potential PET-OMat, first guess at the structure, which DFT may not use (16 atoms): 12 s on 4 vCPUs (AMD EPYC).", "The learned potential PET-OMat, screening and relaxations of candidate slabs, 3 runs (at most 112 atoms): from 1.9 min (1 face) to 10 min (13 faces) on 16 vCPUs, summing to 15 min.", "r²SCAN+rVV10 relaxation in a fixed cell, 7 runs (cell with vacuum): from 56 s (32 atoms, 20 k-points, 7 steps) to 14 min (64 atoms, 15 k-points, 18 steps) on 16 vCPUs (AMD EPYC), summing to 28 min.", "r²SCAN+rVV10 single point, 12 runs: from 36 s (16 atoms, 378 k-points) to 6.8 min (64 atoms, 32 k-points, cell with vacuum) on 16 vCPUs, summing to 26 min.", "r²SCAN+rVV10 single point with band energies, 4 runs (bands at 14 k-points, cell with vacuum): from 85 s (32 atoms, 48 k-points) to 6.0 min (64 atoms, 32 k-points) on 16 vCPUs, summing to 12 min.", "Together these used 21 vCPU-hours.", "These runs were for 7 cuts of its faces together."]}}